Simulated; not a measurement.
{"material": "amorphous Al₃₅Hf₃₃Ti₃₂ oxide", "family": "amorphous high-κ oxides", "design": {"base": "Al", "second": "Ti", "second_percent": 32, "third": "Hf", "third_percent": 33, "fourth": null, "fourth_percent": 0, "nitrogen": 0}, "nominal_atomic_percent": {"Al": 12.39, "Hf": 11.68, "O": 64.6, "Ti": 11.33}, "method": "One cell of this glass, which learned potentials quenched from the melt and DFT then relaxed. One cell's values scatter about the glass's. Springs kept the hot anions from pairing. So fast a quench leaves more disorder than a real glass has, and the composition may really crystallise or unmix. VASP then calculated the cells in r²SCAN+rVV10 at one k-point, without spin. A cell counts as relaxed if no force is over 0.15 eV/Å. A learned potential proposes how the ions follow a strain or a field, and directions in which it slides are pinned. That can leave one cell's modulus a fifth too high. The moduli are Voigt's averages, an upper bound. Neighbours are counted within 1.32 times the cation's usual distance to its three nearest anions, and their means are over the cations. The mean bond length averages each kind of bond's median. The formation energy is from the elements' crystals and molecules, whose runs had their own cutoff and k-meshes, with no correction. The electrons' responses are plain r²SCAN's. The spectrum is of independent electrons on a finer mesh, with the empty bands raised by HSE06's shift. Tauc's line is fitted where α is 30,000 to 200,000 per cm, and no gap is given where it ends well below the cells' lowest transitions. The index is at 633 nm, from ε∞ in a finite field, with that spectrum's dispersion.", "check_against_measurements": {"summary": "Against measurements on dense films and bulk glasses of oxides and oxynitrides, this method's mean error, and its root-mean-square error in a change, were: density 1% low and 5% (45 cases); Young's modulus 18% low and 21% (29 cases); index 1% high and 3% (34 cases); dielectric constant κ 3% low and 37% (76 cases); Tauc gap 13% low and 23% (31 cases, and 1 with no value). Over amorphous materials of all sorts, they were 1% high and 2% for 50 bond lengths, and 1% high and 13% for 53 coordination numbers. No formation energy or thermal conductivity was compared.", "properties": {"density": {"bar": "met", "least_change_taken_as_resolved": "12%"}, "Young's modulus": {"bar": "missed, with an error in a change of 21% (23% among films), against a bar of 11% and 64% for predicting no change", "least_change_taken_as_resolved": "26%"}, "refractive index": {"bar": "missed, with an error in a change of 4.1% among films, against a bar of 3.5% and 19% for predicting no change", "least_change_taken_as_resolved": "7%"}, "dielectric constant κ": {"bar": "missed, with an error in a change of 37% (45% among films), against a bar of 15% and 90% for predicting no change", "least_change_taken_as_resolved": "57%"}, "Tauc gap": {"bar": "missed, with an error in a change of 23%, against a bar of 9% and 39% for predicting no change", "least_change_taken_as_resolved": "26%"}, "mean bond length": {"bar": "missed, with an error in a change of 2.7% among films, against a bar of 2% and 22% for predicting no change", "least_change_taken_as_resolved": "4%"}, "mean coordination number": {"bar": "missed, with an error in a change of 13% (15% among films), against a bar of 10% and 69% for predicting no change", "least_change_taken_as_resolved": "17%"}}}, "atoms_in_the_cell": {"Al": 12, "Hf": 11, "O": 62, "Ti": 11}, "density_g_per_cm3": 5.644, "youngs_modulus_gpa": 129.552, "mean_coordination": 5.559, "mean_bond_length_angstrom": 1.962, "formation_energy_ev_per_atom": -3.412, "bulk_modulus_gpa": 94.874, "shear_modulus_gpa": 50.908, "failures": [], "structure_from_the_learned_potential": {"cubic_cell_side_angstrom": 10.386, "positions_angstrom": {"Al": [[7.82, 7.387, 0.251], [4.75, 0.32, 7.86], [3.358, 3.131, 6.816], [5.673, 3.423, 8.25], [7.508, 4.953, 5.884], [8.928, 6.059, 8.51], [9.85, 4.979, 4.368], [4.481, 5.752, 6.228], [8.339, 7.711, 4.975], [6.815, 4.834, 0.723], [1.897, 10.065, 8.585], [0.906, 5.725, 2.045]], "Hf": [[6.801, 7.944, 7.824], [2.814, 0.044, 5.111], [0.436, 2.889, 6.612], [4.881, 8.984, 0.176], [8.619, 9.572, 2.057], [5.914, 6.496, 3.186], [3.693, 3.814, 1.567], [7.148, 0.668, 10.101], [6.296, 10.015, 4.944], [1.409, 7.454, 7.216], [4.467, 6.045, 9.284]], "O": [[0.656, 10.107, 4.841], [8.63, 0.596, 8.587], [6.09, 7.283, 9.769], [9.844, 4.696, 2.545], [5.828, 4.528, 9.656], [2.491, 8.636, 3.952], [7.752, 6.137, 7.203], [7.983, 0.286, 3.724], [1.907, 3.68, 7.804], [6.086, 9.783, 8.731], [7.156, 9.081, 0.735], [3.216, 9.56, 1.397], [9.454, 1.472, 6.032], [4.406, 4.556, 7.573], [1.086, 8.489, 9.083], [0.595, 5.246, 0.316], [0.17, 2.604, 0.484], [2.57, 6.349, 8.498], [2.757, 6.487, 5.921], [10.279, 7.715, 5.818], [3.837, 6.415, 3.481], [2.341, 1.858, 5.96], [6.875, 3.623, 6.94], [9.582, 2.971, 8.28], [3.647, 4.158, 5.295], [9.279, 8.341, 3.584], [7.333, 6.379, 1.661], [6.765, 8.176, 4.051], [0.766, 6.334, 3.822], [1.035, 0.203, 10.351], [3.611, 10.026, 9.042], [2.12, 9.321, 6.877], [8.343, 5.997, 4.557], [9.058, 3.967, 5.674], [7.771, 3.393, 1.133], [8.453, 7.725, 8.963], [0.998, 4.226, 5.102], [6.774, 2.183, 8.908], [4.664, 0.069, 3.83], [8.817, 0.723, 0.778], [0.188, 5.866, 8.019], [4.486, 2.08, 7.741], [2.224, 4.616, 2.594], [3.685, 7.337, 0.228], [2.777, 2.005, 1.092], [5.348, 4.968, 1.794], [4.765, 2.513, 2.629], [5.398, 0.573, 0.802], [5.128, 8.088, 2.111], [6.878, 1.041, 6.264], [5.042, 7.011, 7.433], [7.604, 8.802, 6.214], [5.912, 5.61, 5.147], [4.632, 10.001, 6.248], [10.361, 1.94, 3.153], [0.956, 1.127, 8.072], [2.378, 0.946, 3.232], [8.413, 5.369, 10.061], [3.175, 4.558, 10.137], [1.547, 7.381, 1.672], [0.348, 9.845, 2.184], [9.495, 8.063, 0.833]], "Ti": [[7.933, 2.045, 7.273], [3.297, 7.924, 2.364], [0.78, 8.715, 0.56], [1.603, 4.97, 9.143], [0.627, 8.269, 4.179], [9.418, 4.013, 0.881], [10.1, 1.413, 9.376], [1.169, 1.238, 1.811], [9.69, 0.836, 4.366], [4.085, 0.938, 2.216], [2.462, 5.235, 4.481]]}}, "structure_relaxed_by_dft": {"cubic_cell_side_angstrom": 10.384, "positions_angstrom": {"Al": [[7.829, 7.388, 0.246], [4.734, 0.309, 7.864], [3.362, 3.127, 6.814], [5.668, 3.421, 8.25], [7.506, 4.951, 5.884], [8.924, 6.059, 8.507], [9.854, 4.97, 4.381], [4.481, 5.749, 6.225], [8.336, 7.716, 4.973], [6.819, 4.849, 0.715], [1.882, 10.07, 8.596], [0.897, 5.722, 2.052]], "Hf": [[6.798, 7.945, 7.824], [2.823, 0.036, 5.107], [0.454, 2.881, 6.602], [4.882, 8.98, 0.177], [8.624, 9.572, 2.039], [5.918, 6.497, 3.18], [3.696, 3.825, 1.56], [7.147, 0.667, 10.089], [6.294, 10.013, 4.927], [1.416, 7.456, 7.228], [4.463, 6.046, 9.276]], "O": [[0.663, 10.104, 4.841], [8.624, 0.606, 8.575], [6.092, 7.282, 9.77], [9.84, 4.681, 2.558], [5.814, 4.522, 9.66], [2.484, 8.633, 3.958], [7.74, 6.135, 7.207], [7.959, 0.281, 3.7], [1.912, 3.678, 7.797], [6.08, 9.784, 8.724], [7.158, 9.086, 0.721], [3.196, 9.556, 1.403], [9.464, 1.475, 6.026], [4.403, 4.551, 7.572], [1.088, 8.481, 9.088], [0.582, 5.249, 0.327], [0.169, 2.601, 0.483], [2.566, 6.334, 8.5], [2.756, 6.488, 5.927], [10.291, 7.705, 5.832], [3.84, 6.423, 3.488], [2.344, 1.855, 5.951], [6.866, 3.624, 6.938], [9.577, 2.974, 8.27], [3.644, 4.166, 5.296], [9.284, 8.386, 3.614], [7.337, 6.388, 1.661], [6.76, 8.174, 4.044], [0.757, 6.322, 3.832], [1.039, 0.201, 10.334], [3.602, 10.008, 9.048], [2.125, 9.324, 6.88], [8.358, 6.001, 4.569], [9.059, 3.961, 5.689], [7.766, 3.396, 1.131], [8.458, 7.731, 8.956], [1.007, 4.215, 5.094], [6.774, 2.191, 8.905], [4.655, 0.06, 3.821], [8.814, 0.731, 0.775], [0.189, 5.865, 8.019], [4.487, 2.07, 7.739], [2.229, 4.622, 2.585], [3.676, 7.333, 0.236], [2.79, 2.013, 1.088], [5.348, 4.979, 1.785], [4.761, 2.527, 2.655], [5.394, 0.568, 0.809], [5.133, 8.087, 2.102], [6.894, 1.044, 6.236], [5.035, 7.009, 7.434], [7.596, 8.802, 6.207], [5.915, 5.607, 5.142], [4.639, 10.0, 6.247], [10.357, 1.909, 3.159], [0.949, 1.129, 8.057], [2.375, 0.935, 3.23], [8.4, 5.373, 10.057], [3.168, 4.555, 10.129], [1.54, 7.369, 1.686], [0.351, 9.842, 2.164], [9.498, 8.054, 0.845]], "Ti": [[7.93, 2.055, 7.26], [3.305, 7.922, 2.35], [0.799, 8.707, 0.568], [1.593, 4.958, 9.143], [0.636, 8.274, 4.201], [9.416, 4.008, 0.888], [10.093, 1.421, 9.367], [1.181, 1.23, 1.812], [9.667, 0.814, 4.374], [4.095, 0.955, 2.22], [2.466, 5.247, 4.48]]}}, "run_times": ["melt and quench on the learned potential PET-MAD-S 1.6 (with VASP's single points, to correct its pressure), 6 runs (96 to 99 atoms): 4,574 to 11,087 s each on 4 vCPUs (AMD EPYC, Intel Xeon).", "r²SCAN+rVV10 relaxation in VASP, 6 runs (96 to 99 atoms): 399 to 2,365 s each on 16 vCPUs (AMD EPYC, Intel Xeon).", "r²SCAN response to a field in VASP, 4 runs (96 to 99 atoms): 947 to 1,832 s each on 16 vCPUs (AMD EPYC).", "r²SCAN+rVV10 force constants in VASP, 4 runs (96 to 99 atoms): 583 to 1,343 s each on 16 vCPUs (AMD EPYC, Intel Xeon).", "r²SCAN+rVV10 elastic constants in VASP, 6 runs (96 to 99 atoms): 980 to 4,953 s each on 16 vCPUs (AMD EPYC, Intel Xeon).", "HSE06 levels in VASP, 4 runs (96 to 99 atoms): 232 to 322 s each on 16 vCPUs (AMD EPYC, Intel Xeon).", "r²SCAN optical spectrum in VASP, 4 runs (96 to 99 atoms): 665 to 987 s each on 16 vCPUs (AMD EPYC, Intel Xeon)."]}